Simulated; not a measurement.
{"property": "binding energies and charge levels of a defect pair", "host": "monoclinic HfO₂", "formula": "HfO2", "space_group": "P2_1/c", "defect": "W on a site of Hf next to an interstitial O", "symbol": "W_Hf–O_i", "method": "The defects' values and the gaps are calculated by DFT, and not measured. The main ones are the hybrid HSE06's, with PBE0's and r²SCAN's beside them where those were obtained. The program is the DFT code, a plane-wave PAW code, at 420 eV, with one mean-value k-point in each supercell. In every functional the cell is held at r²SCAN's lattice, and the host's sites and the distances between them are r²SCAN's. At each charge r²SCAN relaxed many starts in the small cell (sites, bonds made or broken, spins and random moves), and the best of those in the main cell. HSE06 then relaxed the best few at the charges that might be stable, with further starts where a carrier might settle on one atom. PBE0, whose gap is wider, relaxed HSE06's lowest states again. Charged cells have Kumagai and Oba's correction (Phys. Rev. B 89, 195205), by our own code, with the static permittivity. Band edges are the perfect crystal's in the same functional, a hybrid's from a coarse mesh plus r²SCAN's change to a fine one, and they aren't shifted to the measured gap. Some of the pair's states weren't run in PBE0 or the large cell. A hybrid's band edges have the atoms where its own relaxed perfect supercell has them. As a check of the size, r²SCAN's lowest structures were relaxed again in the large cell. There is no spin–orbit coupling, dispersion term or vibrational energy. Each run's spin is collinear and fixed. Open shells with no net spin were tried only on dangling bonds in a covalent crystal, or where some moments had turned over by themselves. Holes on separate anions were mostly tried only with parallel spins, so their net spin is undecided.", "known_error": "Against 60 measured levels of pairs, most of them in Si and none a deep one in an oxide, this method's HSE06 missed by 0.09 eV on average and by at most 0.42, so close levels or spins may be in the wrong order, and 14 of the 60 came out metastable or at or beyond a band's edge. Against 18 measured binding energies HSE06 missed by 0.21 eV on average and by at most 0.74, nearly always binding too strongly. Other functionals' values weren't checked against measurements. Levels in wide-gap oxides and nitrides are probably less sure, since they move with the share of exact exchange. The large cell moved about 95% of r²SCAN's levels and bindings by 0.09 eV or less, though it tends to move a layered host's further. Searching 61 defects again, with three times the random moves, found a lower state in HSE06 for 5 of them, by 0.2 to 0.5 eV, and at 7 of 183 stable charges.", "definitions": "The two parts are nearest neighbours of their kinds of site, and an interstitial lies beside its partner or on an atom beside it. A binding energy is the separate parts' energy less the pair's, so it's positive where they attract. At a fixed charge the parts share it in the cheapest way that their counted states allow, which may leave a hole (h⁺) or an electron (e⁻) to the crystal. At a given Fermi level each has its own stable charge, and electrons come and go at that level. A neutral defect is the lowest of its neutral state and its charged ones with their carriers given to the crystal, at the band's edge or self-trapped. Each charge has the lowest sites, shape and spin that were found for it, so a level may join states on unlike sites. Levels are thermodynamic. Stable charges, structures and unlabelled values are HSE06's. A level at or just beyond an edge is of a localised state, and may lie inside the real gap, above all where HSE06's is too narrow. Another functional's values are for the same charges, from its own valence band, and may lie outside its own gap. They're left out where no such state was obtained in it, or its lowest isn't counted. A state isn't counted if a carrier has over 30% of its weight spread on the far half of the atoms, so shallow, hydrogen-like levels are missing, and such a donor or acceptor shows as charged across the gap. Nor is one in which the host breaks down at an extreme charge, by joining its anions with more holes than the parts bring or by further atoms leaving their sites, though most that have a milder charge's shape do count, as do most pairs with v_O at +2. Such states weren't searched in full. Where a note says that a state is so much lower as another defect, with its parts further apart or in a distorted cell, that is before any charge correction. A state's energy is its cell's less the perfect cell's, with its electrons exchanged at the valence band's top and no reservoir for its atoms. Its nearest atoms are in Å from its middle. An atom's moment is the spin in its share of the cell, which can be a neighbour's dangling bond's. A small v is a vacancy.", "notes_with_values_in_HSE06_unless_they_name_another_method": ["Some of these results are doubtful; see the notes after them."], "band_gap_eV": {"HSE06": 5.72, "PBE0": 6.48, "r2SCAN": 4.59}, "binding_energies": {"at_fixed_charge": [{"reaction": "W_Hf(+2) + O_i(+2) → W_Hf–O_i(+4)", "binding_eV": {"HSE06": -0.86, "r2SCAN": -0.85}}, {"reaction": "W_Hf(+2) + O_i(0) → W_Hf–O_i(+2)", "binding_eV": {"HSE06": -0.24, "PBE0": -0.24, "r2SCAN": -0.22, "r2SCAN_in_the_large_cell": -0.24}}, {"reaction": "W_Hf(+2) + O_i(-2) → W_Hf–O_i(0)", "binding_eV": {"HSE06": 1.25, "PBE0": 1.25, "r2SCAN": 1.21, "r2SCAN_in_the_large_cell": 1.23}}, {"reaction": "W_Hf(+1) + O_i(-2) → W_Hf–O_i(-1)", "binding_eV": {"HSE06": 0.73, "PBE0": 0.74, "r2SCAN": 0.73, "r2SCAN_in_the_large_cell": 0.74}}, {"reaction": "W_Hf(0) + O_i(-2) → W_Hf–O_i(-2)", "binding_eV": {"HSE06": -0.22, "PBE0": -0.22, "r2SCAN": -0.19, "r2SCAN_in_the_large_cell": -0.19}}, {"reaction": "W_Hf(-1) + O_i(-2) → W_Hf–O_i(-3)", "binding_eV": {"HSE06": 0.01, "PBE0": 0.01, "r2SCAN": 0.08, "r2SCAN_in_the_large_cell": 0.05}}, {"reaction": "W_Hf(-1) + O_i(-2) + e⁻ → W_Hf–O_i(-4)", "binding_eV": {"HSE06": 0.07}}], "by_fermi_level_in_HSE06": [{"fermi_level": "the host's own trapped hole's", "reaction": "W_Hf(+2) + O_i(+2) → W_Hf–O_i(+4)", "binding_eV": {"HSE06": -0.86}}, {"fermi_level": "mid-gap", "reaction": "W_Hf(+1) + O_i(-2) → W_Hf–O_i(0) + e⁻", "binding_eV": {"HSE06": 1.19}}, {"fermi_level": "the conduction band's bottom", "reaction": "W_Hf(-3) + O_i(-2) → W_Hf–O_i(-4) + e⁻", "binding_eV": {"HSE06": -0.27}}], "between_neutral_defects_in_HSE06": {"binding_eV": {"HSE06": 2.53}, "with_their_carriers_in_the_crystal": []}}, "stable_charges_in_HSE06": [4, 2, 0, -1, -2, -3, -4], "charge_transition_levels": [{"transition": "(+4/+2)", "above_valence_band_eV": {"HSE06": 0.61, "r2SCAN": -0.17}, "below_conduction_band_in_HSE06_eV": 5.11}, {"transition": "(+2/0)", "above_valence_band_eV": {"HSE06": 1.75, "PBE0": 2.14, "r2SCAN": 0.94, "r2SCAN_in_the_large_cell": 0.92}, "below_conduction_band_in_HSE06_eV": 3.97}, {"transition": "(0/-1)", "above_valence_band_eV": {"HSE06": 3.31, "PBE0": 3.69, "r2SCAN": 2.71, "r2SCAN_in_the_large_cell": 2.71}, "below_conduction_band_in_HSE06_eV": 2.41}, {"transition": "(-1/-2)", "above_valence_band_eV": {"HSE06": 4.43, "PBE0": 4.82, "r2SCAN": 3.72, "r2SCAN_in_the_large_cell": 3.73}, "below_conduction_band_in_HSE06_eV": 1.29}, {"transition": "(-2/-3)", "above_valence_band_eV": {"HSE06": 4.7, "PBE0": 5.09, "r2SCAN": 3.94, "r2SCAN_in_the_large_cell": 3.97}, "below_conduction_band_in_HSE06_eV": 1.02}, {"transition": "(-3/-4)", "above_valence_band_eV": {"HSE06": 5.65, "PBE0": 6.06, "r2SCAN": 4.77, "r2SCAN_in_the_large_cell": 4.8}, "below_conduction_band_in_HSE06_eV": 0.07}], "levels_of_metastable_charges_between": [{"transition": "(+4/+3)", "above_valence_band_eV": {"HSE06": 0.63, "r2SCAN": -0.29}, "below_conduction_band_in_HSE06_eV": 5.09}, {"transition": "(+3/+2)", "above_valence_band_eV": {"HSE06": 0.59, "r2SCAN": -0.04}, "below_conduction_band_in_HSE06_eV": 5.13}, {"transition": "(+2/+1)", "above_valence_band_eV": {"HSE06": 2.07, "r2SCAN": 1.14}, "below_conduction_band_in_HSE06_eV": 3.65}, {"transition": "(+1/0)", "above_valence_band_eV": {"HSE06": 1.44, "r2SCAN": 0.74}, "below_conduction_band_in_HSE06_eV": 4.28}], "parts_alone": {"W_Hf": {"stable_charges_in_HSE06": [2, 1, 0, -1, -3], "charge_transition_levels": [{"transition": "(+2/+1)", "above_valence_band_eV": {"HSE06": 2.8, "PBE0": 3.18, "r2SCAN": 2.22, "r2SCAN_in_the_large_cell": 2.22}, "below_conduction_band_in_HSE06_eV": 2.92}, {"transition": "(+1/0)", "above_valence_band_eV": {"HSE06": 3.48, "PBE0": 3.86, "r2SCAN": 2.8, "r2SCAN_in_the_large_cell": 2.8}, "below_conduction_band_in_HSE06_eV": 2.24}, {"transition": "(0/-1)", "above_valence_band_eV": {"HSE06": 4.92, "PBE0": 5.32, "r2SCAN": 4.21, "r2SCAN_in_the_large_cell": 4.21}, "below_conduction_band_in_HSE06_eV": 0.8}, {"transition": "(-1/-3)", "above_valence_band_eV": {"HSE06": 5.55, "PBE0": 5.95, "r2SCAN": 4.78, "r2SCAN_in_the_large_cell": 4.81}, "below_conduction_band_in_HSE06_eV": 0.17}], "levels_of_metastable_charges_between": [{"transition": "(-2/-3)", "above_valence_band_eV": {"HSE06": 5.3, "PBE0": 5.7, "r2SCAN": 4.73, "r2SCAN_in_the_large_cell": 4.78}, "below_conduction_band_in_HSE06_eV": 0.42}]}, "O_i": {"stable_charges_in_HSE06": [2, 1, 0, -2], "charge_transition_levels": [{"transition": "(+2/+1)", "above_valence_band_eV": {"HSE06": 0.91, "PBE0": 1.3, "r2SCAN": -0.01, "r2SCAN_in_the_large_cell": -0.01}, "below_conduction_band_in_HSE06_eV": 4.81}, {"transition": "(+1/0)", "above_valence_band_eV": {"HSE06": 0.92, "PBE0": 1.29, "r2SCAN": 0.31, "r2SCAN_in_the_large_cell": 0.32}, "below_conduction_band_in_HSE06_eV": 4.8}, {"transition": "(0/-2)", "above_valence_band_eV": {"HSE06": 2.5, "PBE0": 2.88, "r2SCAN": 1.65, "r2SCAN_in_the_large_cell": 1.66}, "below_conduction_band_in_HSE06_eV": 3.22}], "levels_of_metastable_charges_between": [{"transition": "(0/-1)", "above_valence_band_eV": {"HSE06": 2.89, "PBE0": 3.28, "r2SCAN": 1.93, "r2SCAN_in_the_large_cell": 1.95}, "below_conduction_band_in_HSE06_eV": 2.83}, {"transition": "(-1/-2)", "above_valence_band_eV": {"HSE06": 2.1, "PBE0": 2.48, "r2SCAN": 1.38, "r2SCAN_in_the_large_cell": 1.37}, "below_conduction_band_in_HSE06_eV": 3.62}]}}, "states": [{"method": "HSE06", "charge": 4, "stable_for_fermi_levels_eV": [0.0, 0.61], "net_spin_μB": 0, "structure": "One O lies between the sites, with 2 O at 1.42 to 1.43 Å, 1 Hf at 2.27 Å and 1 W at 2.64 Å. One W lies on a 7-fold site of Hf, with 8 O at 1.87 to 2.64 Å. Those two atoms are 2.64 Å apart.", "energy_eV": {"HSE06": 4772.027}, "of_which_Kumagai_Oba_correction_eV": 1.447, "nearest_atoms": ["O -0.82 0.22 1.01", "W 0.82 -0.22 -1.01", "O -1.15 1.54 1.41", "O -0.78 -0.66 2.14", "O -0.24 -1.64 -0.42", "O -0.70 0.87 -1.27", "O 2.30 -1.23 -1.88", "O 1.47 1.18 0.26", "O 0.16 -0.78 -2.81", "O 1.89 -1.19 0.57", "O 1.86 1.27 -2.20", "Hf -2.80 0.18 2.13", "O -3.20 -1.27 0.66", "O 1.06 1.37 2.99", "O -3.55 1.28 0.45"], "next_state_found": {"method": "HSE06", "higher_by_eV": {"HSE06": 0.8}, "net_spin_μB": 2, "structure": "One O lies between the sites, with 1 O at 1.33 Å, 2 Hf at 2.15 to 2.84 Å and 1 W at 2.71 Å. One W lies on a 7-fold site of Hf, with 8 O at 1.86 to 2.71 Å. Those two atoms are 2.71 Å apart. Its largest moments, in μB, are 0.72 on O, 0.56 on O, 0.23 on O and 0.22 on O."}}, {"method": "HSE06", "charge": 3, "stable_for_fermi_levels_eV": null, "net_spin_μB": 1, "structure": "One O lies between the sites, with 1 O at 1.36 Å, 2 Hf at 2.14 to 2.78 Å and 1 W at 2.69 Å. One W lies on a 7-fold site of Hf, with 8 O at 1.86 to 2.69 Å. Those two atoms are 2.69 Å apart. Its largest moments, in μB, are 0.53 on O, 0.23 on O and 0.16 on O.", "energy_eV": {"HSE06": 4772.655}, "of_which_Kumagai_Oba_correction_eV": 0.811}, {"method": "HSE06", "charge": 2, "stable_for_fermi_levels_eV": [0.61, 1.75], "net_spin_μB": 0, "structure": "One W lies on a 7-fold site of Hf, with 7 O at 1.87 to 2.16 Å. One O lies 0.91 Å from a 3-fold site of O, with 1 O at 1.44 Å and 3 Hf at 2.15 to 2.87 Å. Those two atoms are 2.91 Å apart.", "energy_eV": {"HSE06": 4773.242}, "of_which_Kumagai_Oba_correction_eV": 0.346, "nearest_atoms": ["W -0.26 0.15 -1.42", "O 0.26 -0.15 1.42", "O 0.68 -0.82 0.22", "O 0.90 -1.17 -2.03", "O 1.28 1.17 -1.03", "O -0.81 1.52 -2.64", "O -1.63 -0.83 -0.45", "O -1.30 -0.83 -2.92", "Hf -0.66 -2.10 1.47", "O -1.19 1.61 -0.14", "Hf 2.26 0.59 0.94", "O -0.03 -1.57 3.46", "O 1.19 2.24 1.54", "O -2.25 -0.92 2.29", "O 2.87 -0.89 2.31", "Hf -1.07 0.14 3.95", "O -1.72 1.62 2.51"], "next_state_found": {"method": "HSE06", "higher_by_eV": {"HSE06": 0.07}, "net_spin_μB": 0, "structure": "One W lies on a 7-fold site of Hf, with 8 O at 1.84 to 2.21 Å. One O lies 0.89 Å from a 3-fold site of O, with 1 O at 1.42 Å, 1 W at 1.97 Å and 1 Hf at 2.39 Å. Those two atoms are 1.97 Å apart."}}, {"method": "HSE06", "charge": 1, "stable_for_fermi_levels_eV": null, "net_spin_μB": 1, "structure": "One O lies between the sites, with 4 O at 2.03 to 2.58 Å and 3 Hf at 2.11 to 2.36 Å. One W lies on a 7-fold site of Hf, with 7 O at 1.86 to 2.29 Å. Those two atoms are 3.72 Å apart. Its largest moments, in μB, are 0.58 on O and 0.40 on O.", "energy_eV": {"HSE06": 4775.31}, "of_which_Kumagai_Oba_correction_eV": 0.087}, {"method": "HSE06", "charge": 0, "stable_for_fermi_levels_eV": [1.75, 3.31], "net_spin_μB": 0, "structure": "One O lies between the sites, with 1 W at 1.95 Å, 2 Hf at 2.23 to 2.28 Å and 8 O at 2.24 to 2.88 Å. One W lies on a 7-fold site of Hf, with 8 O at 1.85 to 2.49 Å. Those two atoms are 1.95 Å apart. Of the host's other atoms, these have drawn together: O–Hf from 3.73 to 2.81 Å.", "energy_eV": {"HSE06": 4776.748}, "of_which_Kumagai_Oba_correction_eV": 0, "nearest_atoms": ["O -0.24 -0.92 -0.20", "W 0.24 0.92 0.20", "O -0.98 0.36 1.48", "O -1.12 2.20 -0.12", "O -0.13 0.77 -1.77", "O 1.97 0.10 -0.63", "O 1.07 2.38 1.53", "Hf -2.25 -1.42 0.61", "O 1.49 -0.01 1.85", "Hf 0.79 -1.07 -2.23", "O 1.55 2.68 -0.98", "O -1.36 -3.17 0.01", "O 1.61 -2.56 -0.95", "O -0.88 -2.14 -2.61", "O 1.10 -2.64 1.68", "O -3.02 0.04 -0.74"], "next_state_found": {"method": "HSE06", "higher_by_eV": {"HSE06": 0.15}, "net_spin_μB": 0, "structure": "One W lies on a 7-fold site of Hf, with 8 O at 1.87 to 2.43 Å. One O lies between the sites, with 1 W at 1.87 Å, 2 Hf at 2.18 to 2.43 Å and 6 O at 2.28 to 2.57 Å. Those two atoms are 1.87 Å apart."}}, {"method": "HSE06", "charge": -1, "stable_for_fermi_levels_eV": [3.31, 4.43], "net_spin_μB": 1, "structure": "One O lies between the sites, with 1 W at 2.01 Å, 2 Hf at 2.15 to 2.22 Å and 6 O at 2.27 to 2.75 Å. One W lies on a 7-fold site of Hf, with 8 O at 1.96 to 2.33 Å. Those two atoms are 2.01 Å apart. Of the host's other atoms, these have drawn together: O–Hf from 3.73 to 2.83 Å. Its largest moments, in μB, are 0.76 on W.", "energy_eV": {"HSE06": 4780.062}, "of_which_Kumagai_Oba_correction_eV": 0.073, "nearest_atoms": ["O -0.27 -0.94 -0.21", "W 0.27 0.94 0.21", "O -1.02 0.29 1.54", "O -1.21 2.23 -0.07", "O -0.16 0.77 -1.78", "O 1.97 0.03 -0.64", "Hf -2.19 -1.36 0.66", "Hf 0.73 -1.08 -2.19", "O 1.00 2.48 1.68", "O 1.47 0.01 1.88", "O 1.46 2.63 -0.88", "O -1.41 -3.17 0.07", "O 1.56 -2.60 -0.90", "O -0.93 -2.17 -2.58", "O 1.05 -2.63 1.73"], "next_state_found": {"method": "HSE06", "higher_by_eV": {"HSE06": 0.11}, "net_spin_μB": 1, "structure": "One O lies between the sites, with 1 W at 1.96 Å, 2 Hf at 2.14 to 2.31 Å and 6 O at 2.31 to 2.56 Å. One W lies on a 7-fold site of Hf, with 8 O at 1.96 to 2.36 Å. Those two atoms are 1.96 Å apart. Its largest moments, in μB, are 0.76 on W."}}, {"method": "HSE06", "charge": -2, "stable_for_fermi_levels_eV": [4.43, 4.7], "net_spin_μB": 2, "structure": "One O lies between the sites, with 1 W at 2.03 Å, 2 Hf at 2.10 to 2.20 Å and 5 O at 2.31 to 2.61 Å. One W lies 0.46 Å from a 7-fold site of Hf, with 8 O at 2.01 to 2.70 Å. Those two atoms are 2.03 Å apart. Of the host's other atoms, these have drawn together: Hf–O from 3.73 to 2.75 Å. Its largest moments, in μB, are 1.49 on W.", "energy_eV": {"HSE06": 4784.494}, "of_which_Kumagai_Oba_correction_eV": 0.317, "nearest_atoms": ["O -0.87 0.18 0.50", "W 0.87 -0.18 -0.50", "O -0.14 1.32 -1.38", "O 0.21 -2.01 0.14", "O 0.40 -1.09 -2.30", "Hf -1.53 2.11 -0.01", "O 1.83 1.08 0.94", "Hf -1.93 0.05 2.42", "O 2.36 1.10 -1.68", "O -1.06 1.89 2.16", "O 2.81 -1.52 -1.51", "O -3.26 1.10 0.90", "O -2.77 -1.49 1.13", "O 2.48 -1.51 1.21", "O -0.30 -1.09 2.84", "O -2.28 -1.51 -1.50"], "next_state_found": {"method": "HSE06", "higher_by_eV": {"HSE06": 0.07}, "net_spin_μB": 2, "structure": "One O lies between the sites, with 1 W at 2.04 Å, 2 Hf at 2.09 to 2.12 Å and 6 O at 2.27 to 2.64 Å. One W lies 0.33 Å from a 7-fold site of Hf, with 8 O at 2.01 to 2.72 Å. Those two atoms are 2.04 Å apart. Its largest moments, in μB, are 1.47 on W and 0.10 on O."}}, {"method": "HSE06", "charge": -3, "stable_for_fermi_levels_eV": [4.7, 5.65], "net_spin_μB": 3, "structure": "One O lies between the sites, with 3 Hf at 2.08 to 2.59 Å, 1 W at 2.10 Å and 4 O at 2.33 to 2.59 Å. One W lies on a 7-fold site of Hf, with 7 O at 2.02 to 2.62 Å. One O lies between the sites, with 3 Hf at 2.07 to 2.16 Å and 5 O at 2.37 to 2.59 Å. A 3-fold site of O is empty, 1.00 Å from the O, 2.02 Å from the W and 1.44 Å from the O. Its largest moments, in μB, are 2.13 on W and 0.13 on O.", "energy_eV": {"HSE06": 4789.19}, "of_which_Kumagai_Oba_correction_eV": 0.742, "nearest_atoms": ["O 0.54 -0.83 -0.31", "W -0.47 0.55 -1.53", "O -0.25 0.39 1.57", "Hf 1.54 0.79 0.60", "Hf -0.89 -1.54 1.03", "O 1.27 1.57 -1.36", "O 0.63 -0.77 -2.64", "Hf -1.29 0.51 3.46", "O -2.15 -0.55 -0.64", "O -1.22 1.97 -3.04", "O -1.62 2.09 -0.43", "O -0.42 -1.33 3.21", "O 0.83 2.65 1.18", "O 3.06 -0.57 -0.64", "O -2.63 -0.53 1.96", "O 0.71 -2.78 1.38", "Hf 2.16 -1.92 -2.01", "O -2.13 2.06 2.17", "O -1.82 -0.62 -3.44", "O 0.35 1.66 3.88", "O 2.51 -0.56 1.98", "O 1.14 -3.54 -1.32"], "next_state_found": {"method": "HSE06", "higher_by_eV": {"HSE06": 0.22}, "net_spin_μB": 1, "structure": "One O lies between the sites, with 3 Hf at 2.09 to 2.54 Å, 1 W at 2.18 Å and 5 O at 2.33 to 2.67 Å. One W lies on a 7-fold site of Hf, with 7 O at 1.98 to 2.32 Å. One O lies between the sites, with 3 Hf at 2.04 to 2.16 Å and 5 O at 2.37 to 2.60 Å. A 3-fold site of O is empty, 1.09 Å from the O, 2.18 Å from the W and 1.44 Å from the O. Its largest moments, in μB, are 0.80 on W."}}, {"method": "HSE06", "charge": -4, "stable_for_fermi_levels_eV": [5.65, 5.72], "net_spin_μB": 2, "structure": "One O lies between the sites, with 3 Hf at 2.07 to 2.49 Å, 1 W at 2.11 Å and 4 O at 2.33 to 2.57 Å. One W lies on a 7-fold site of Hf, with 6 O at 2.03 to 2.30 Å and 1 Hf at 2.66 Å. One O lies between the sites, with 3 Hf at 2.06 to 2.12 Å and 5 O at 2.38 to 2.60 Å. A 3-fold site of O is empty, 1.12 Å from the O, 1.92 Å from the W and 1.46 Å from the O. Its largest moments, in μB, are 1.54 on W.", "energy_eV": {"HSE06": 4794.845}, "of_which_Kumagai_Oba_correction_eV": 1.357, "nearest_atoms": ["O 0.54 -0.92 -0.35", "W -0.42 0.60 -1.46", "O -0.28 0.38 1.57", "Hf 1.44 0.83 0.42", "Hf -0.90 -1.51 1.02", "O 1.32 1.63 -1.53", "O 0.60 -0.73 -2.67", "Hf -1.29 0.55 3.42", "O -2.17 -0.50 -0.66", "O -1.64 2.16 -0.44", "O -1.22 2.03 -3.07", "O -0.45 -1.32 3.23", "Hf 2.12 -1.87 -2.02", "O 0.69 -2.77 1.38", "O -2.66 -0.49 1.94", "O 3.05 -0.51 -0.68", "O 0.83 2.69 1.16", "O -2.13 2.11 2.15", "O 0.34 1.70 3.85", "O -1.87 -0.61 -3.52", "O 1.14 -3.52 -1.35", "O 2.49 -0.52 1.97"], "next_state_found": {"method": "HSE06", "higher_by_eV": {"HSE06": 0.04}, "net_spin_μB": 2, "structure": "One O lies between the sites, with 3 Hf at 2.06 to 2.52 Å, 1 W at 2.11 Å and 4 O at 2.33 to 2.57 Å. One W lies on a 7-fold site of Hf, with 6 O at 2.02 to 2.30 Å and 1 Hf at 2.66 Å. One O lies between the sites, with 3 Hf at 2.07 to 2.12 Å and 5 O at 2.38 to 2.59 Å. A 3-fold site of O is empty, 1.12 Å from the O, 1.92 Å from the W and 1.47 Å from the O. Its largest moments, in μB, are 1.53 on W."}}, {"method": "HSE06", "charge": -5, "stable_for_fermi_levels_eV": null, "net_spin_μB": 1, "structure": "One O lies between the sites, with 4 Hf at 2.09 to 2.89 Å and 6 O at 2.37 to 2.69 Å. One W lies 0.44 Å from a 7-fold site of Hf, with 6 O at 2.07 to 2.55 Å and 1 Hf at 2.63 Å. Those two atoms are 2.86 Å apart. Of the host's other atoms, these have drawn together: Hf–O from 3.57 to 2.66 Å and Hf–O from 3.75 to 2.83 Å. Of the host's other atoms, these have drawn apart: Hf–O from 2.25 to 2.94 Å. Its largest moments, in μB, are 0.76 on W.", "energy_eV": {"HSE06": 4801.462}, "of_which_Kumagai_Oba_correction_eV": 2.063}, {"method": "HSE06", "charge": -6, "stable_for_fermi_levels_eV": null, "net_spin_μB": 0, "structure": "One O lies between the sites, with 3 Hf at 2.00 to 2.16 Å and 5 O at 2.38 to 2.57 Å. One W lies 0.58 Å from a 7-fold site of Hf, with 5 O at 2.08 to 2.25 Å and 2 Hf at 2.65 to 2.75 Å. One O lies between the sites, with 3 Hf at 2.03 to 2.65 Å, 1 W at 2.08 Å and 3 O at 2.44 to 2.52 Å. A 3-fold site of O is empty, 3.29 Å from the O, 1.58 Å from the W and 1.03 Å from the O. Of the host's other atoms, these have drawn together: Hf–O from 3.73 to 2.78 Å and Hf–Hf from 3.91 to 3.26 Å.", "energy_eV": {"HSE06": 4806.932}, "of_which_Kumagai_Oba_correction_eV": 2.913}, {"method": "HSE06", "charge": -7, "stable_for_fermi_levels_eV": null, "net_spin_μB": 1, "structure": "One O lies between the sites, with 4 Hf at 2.04 to 2.73 Å and 6 O at 2.37 to 2.64 Å. One O lies between the sites, with 3 Hf at 2.07 to 2.22 Å, 1 W at 2.15 Å and 4 O at 2.42 to 2.60 Å. One W lies 0.96 Å from a 7-fold site of Hf, with 4 O at 2.12 to 2.21 Å and 3 Hf at 2.57 to 2.85 Å. A 3-fold site of O is empty, 1.35 Å from the O, 1.14 Å from the O and 2.16 Å from the W. Of the host's other atoms, these have drawn together: Hf–O from 3.73 to 2.79 Å. Of the host's other atoms, these have drawn apart: Hf–O from 2.25 to 3.17 Å and Hf–O from 2.25 to 3.00 Å. Its largest moments, in μB, are 0.72 on W.", "energy_eV": {"HSE06": 4813.731}, "of_which_Kumagai_Oba_correction_eV": 4.008}], "search": {"charges_tried": [-8, -7, -6, -5, -4, -3, -2, -1, 0, 1, 2, 3, 4], "r2SCAN_relaxations_in_the_small_cell": 921, "r2SCAN_relaxations_in_the_main_cell": 116, "HSE06_relaxations": 65}, "host_crystal": {"lattice": "relaxed in r²SCAN", "primitive_cell_Å": ["5.1140 0.0000 -0.0063", "0.0000 5.1815 0.0000", "-0.8642 0.0000 5.2243"], "atoms_Å": ["Hf 0.8923 0.2168 1.5230", "Hf 3.3574 4.9648 3.6950", "Hf 3.7896 2.8075 1.0828", "Hf 0.4602 2.3740 4.1351", "O -0.1845 3.8465 2.7241", "O 4.4343 1.3350 2.4938", "O 4.0022 1.2557 5.1060", "O 0.2476 3.9258 0.1120", "O 1.6318 0.8613 3.4243", "O 2.6180 4.3202 1.7937", "O 2.1859 3.4521 4.4058", "O 2.0639 1.7294 0.8121"], "static_permittivity_in_r2SCAN_xx_yy_zz": [19.8, 18.3, 15.0], "supercells": {"small": {"atoms": 96, "nearest_image_Å": 10.6}, "main": {"atoms": 144, "nearest_image_Å": 12.4, "matrix": [[-1, 2, -1], [1, 2, 1], [2, -1, -1]], "k_point": [0.23, -0.23, -0.208]}, "large": {"atoms": 288, "nearest_image_Å": 15.9}}}, "notes_on_the_results": {"notes_with_values_in_HSE06_unless_they_name_another_method": ["The perfect crystal may itself gain by joining two O atoms where the Fermi level is near the valence band, so values there may be those of a metastable host.", "W_Hf–O_i(+2) was, in r²SCAN, 0.35 eV lower with its parts further apart, which isn't counted.", "W_Hf–O_i(+2) was, in HSE06, 0.28 eV lower with its parts further apart, which isn't counted.", "W_Hf–O_i(-2) was, in r²SCAN, 0.50 eV lower with its parts further apart, which isn't counted.", "W_Hf–O_i(-2) was, in HSE06, 0.51 eV lower with its parts further apart, which isn't counted.", "W_Hf–O_i(-3) has more of the host's atoms off their sites than at 0, so its further carriers may be held by the rearranged host as much as by the defect.", "W_Hf–O_i(-4) has more of the host's atoms off their sites than at 0, so its further carriers may be held by the rearranged host as much as by the defect.", "W_Hf–O_i(-6) has a state in which atoms of the host have left their sites, which isn't counted, whether the host or a guest holds the further electrons. It would lie under the more positive charges for a Fermi level above 5.59 eV.", "W_Hf(-3) has more electrons than such parts usually hold, near the conduction band, so some may be the host's own.", "W_Hf(-4) has a state in which atoms of the host have left their sites, which isn't counted, whether the host or a guest holds the further electrons. It would lie under the more positive charges for a Fermi level above 5.50 eV.", "In HSE06 the host traps a hole by itself, 0.12 eV from the band's edge, so a further one that a defect holds no more than 0.05 eV deeper isn't counted."]}, "run_times": ["search of many r²SCAN relaxations, four at a time, in the small cell, 18 runs (96 to 97 atoms): 2,338 to 9,250 s each on 16 vCPUs (AMD EPYC, Intel Xeon).", "r²SCAN relaxation, in the main cell, 117 runs: 79 to 809 s each on 8 vCPUs (AMD EPYC, Intel Xeon).", "HSE06 band edges, in the primitive cell (12 atoms): 17 s on 32 vCPUs (AMD EPYC).", "r²SCAN band edges, in the primitive cell, 2 runs (12 atoms): 8 to 42 s each on 32 vCPUs (AMD EPYC).", "HSE06 relaxation, in the main cell, 53 runs: 7 to 32 s each on one H100.", "r²SCAN relaxation, in the large cell: 94 s on 32 vCPUs (AMD EPYC).", "r²SCAN relaxation, in the large cell, 7 runs: 8 to 16 s each on one H100.", "PBE0 relaxation, in the main cell, 8 runs: 7 to 17 s each on one H100.", "PBE0 band edges, in the primitive cell (12 atoms): 15 s on 32 vCPUs (AMD EPYC).", "HSE06 relaxation, in the main cell, 13 runs: 227 to 5,858 s each on 16 vCPUs (Intel Xeon).", "HSE06 band edges, in the primitive cell (12 atoms): 31 s on 16 vCPUs (Intel Xeon).", "PBE0 band edges, in the primitive cell (12 atoms): 44 s on 16 vCPUs (Intel Xeon)."]}